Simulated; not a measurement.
{"formula": "ZnSnAs2", "space_group": "I-42d", "property": "core-level shift in X-ray photoemission", "of": {"line": "Zn 2p", "reference": "zinc, in space group 194"}, "method": {"name": "r²SCAN without spin–orbit coupling, with a core electron taken out of one atom in a supercell of 64 atoms, and the valence electrons relaxed (ΔSCF). Our own script subtracts the reference crystal's result", "program": "VASP 6.6.1, with our DFT code and pydefect 0.10.1 for a charged supercell's images", "known_error": "In our tests on 31 lines of mostly covalent crystals with a gap and no oxygen or halogen, it missed the measured shifts by 0.3 eV on average, usually too high, and by about 0.9 in diamond, AlN and ZnS, while in ionic oxides most shifts were about 1 eV too high."}, "notes": ["The hole leaves the supercell charged. The screening part includes a correction of +0.13 eV for its periodic images, with the electrons' permittivity of 13.7 that our DFT code gives in r²SCAN.", "Counted from the valence band's top, as the known error's measurements of such crystals are too, a shift tells as much of that top as of the atom's charge. Counted from the Fermi level, as most spectra are, the line would lie higher by up to that top's real distance from the conduction band. The top is r²SCAN's, whose error differs between kinds of state, so a small shift between two crystals with unlike tops may be the functional's.", "A positive shift is a higher binding energy than the reference's. The initial-state part is from the level's depth in the ground state, and the screening part is positive where the hole is screened less well than in the reference. Satellites, vibrations and surfaces are left out.", "The level's depth is from the crystal's own cell, and the screening part from two runs of the supercell with the same settings, with the hole and without. There the hole's atom is a species of its own, and the others may have softer PAW files.", "The reference was calculated at its measured structure.", "The remaining notes are on the crystal's structure and ground state.", "The ground state's two gaps alone don't show whether spin–orbit coupling has inverted the bands.", "With spin–orbit coupling a gap in r²SCAN+rVV10 is usually too narrow, unless the bands are inverted, so it needn't be nearer the real one than the gap without."], "caution": "The crystal's structure or ground state is in some doubt; see the notes after the results.", "structure": {"cell": {"a": 5.838, "c": 11.718}, "sites": [["Zn", "4a", 0, 0, 0], ["Sn", "4b", 0, 0, 0.5], ["As", "8d", 0.2261, 0.25, 0.125]], "relaxed_in": "r²SCAN+rVV10", "starting_structure": "a measured one from the Crystallography Open Database"}, "values": {"binding_energy_from_the_valence_band_top_eV": 1021.46, "binding_energy_shift_eV": -0.34, "initial_state_part_eV": -0.9, "screening_part_eV": 0.56, "counted_from": "the valence band's top", "reference_counted_from": "the Fermi level"}, "ground_state": {"method": "r²SCAN+rVV10", "program": "our DFT code", "energy_above_hull_meV_per_atom": 0, "magnetic_order": "none"}, "notes_on_the_results": {"notes": ["The remaining notes are on the crystal's structure and ground state.", "In r²SCAN+rVV10, a gap as narrow as this crystal's is often half the real one, or less."]}, "run_times": {"this_property": ["Our DFT code, r²SCAN DFPT permittivity and Born charges with their ground state (8 atoms, 144 k-points, further k-points of its own for the field's response): 67 s on 16 vCPUs (AMD EPYC).", "pydefect, image-charge correction: 2 s on 4 vCPUs (AMD EPYC).", "Its runs, timed or not, include those on its reference."]}}